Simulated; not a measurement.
{"material": "Au(001) on Si-ended V₃Si(111) (A15 structure)", "family": "metal films on silicides and a germanide", "design": {"metal": "Au(001)", "substrate": "V3Si(111):Si"}, "interface": "Au(001) on Si-ended V₃Si(111) (A15 structure)", "metal_structure": "fcc", "model": "A clean film on a clean face, at 0 K. It is strained to a common cell with at least six of its atoms to a layer, and never to a smaller one or a multiple of that, even where the two lattices match, so it usually meets the face at many different sites. The work of adhesion is the work to part them, or twice the metal's surface energy if that is less. The contact angle follows from it by the Young–Dupré equation.", "method": "r²SCAN+rVV10 with PAW at 450 eV, in the DFT code. The learned potential PET-MAD searched for the face's reconstruction and the film's placing, and DFT relaxed the lowest that it found, with the ceramic's lower half held and the film's outer layers rigid. There is no dipole correction. Each material's crystal and surface energy, and an insulator's band edges, were calculated once beforehand, and aren't among this design's timed runs.", "check_against_measurements": {"summary": "No measurement of wetting was found for these crystals, so the values are unchecked. On insulating oxides and halides, the same method's changes were 0.73 J/m² off, against 0.84 for predicting none.", "properties": {}}, "warnings": ["This face's ending names its highest atoms, or an ionic crystal's highest cation, which needn't make up its whole outer plane."], "caution": "Some of these results are doubtful; see the notes after them.", "work_of_adhesion_J_per_m2": 2.79, "work_to_part_J_per_m2": 3.32, "work_to_part_before_sides_relax_J_per_m2": 3.85, "work_to_part_by_PET_MAD_J_per_m2": 2.72, "given_back_as_sides_relax_J_per_m2": {"film": 0.42, "ceramic": 0.11}, "contact_angle_degrees": 0, "metal_surface_energy_J_per_m2": 1.39, "ceramic_surface_energy_mean_of_both_faces_J_per_m2": 2.97, "first_layer_above_highest_ceramic_atom_angstrom": 1.4, "first_layer_to_nearest_ceramic_atom": {"Au–V": {"least_angstrom": 2.57, "mean_angstrom": 2.69, "film_atoms": 14, "film_atoms_near_the_least": 14, "near_means_within_angstrom": 0.35}, "Au–Si": {"least_angstrom": 2.36, "mean_angstrom": 2.73, "film_atoms": 14, "film_atoms_near_the_least": 11, "near_means_within_angstrom": 0.35}}, "in_the_top_angstrom_of_a_cell_of_the_bare_face": "1 Si and 3 V", "area_angstrom2": 113.2, "film_principal_strains": [0.0228, -0.0592], "angle_as_laid_between_film_shortest_in_plane_bond_and_face_shortest_repeat_degrees": 0.0, "k_mesh": [4, 2, 1], "crystals": ["V₃Si is indexed in Pm-3n, with a = 4.668 Å, as DFT relaxed it. It started from the Crystallography Open Database's entry 2300555, which PET-MAD relaxed first."], "structure_relaxed_by_PET_MAD": {"cell_angstrom": [[6.602, 0.0, 0.0], [-3.301, 17.153, 0.0], [0.0, 0.0, 28.942]], "elements": ["V", "V", "V", "V", "V", "V", "V", "V", "V", "Si", "Si", "Si", "V", "V", "V", "V", "V", "V", "V", "V", "V", "Si", "Si", "Si", "V", "V", "V", "V", "V", "V", "V", "V", "V", "Si", "Si", "Si", "V", "V", "V", "V", "V", "V", "V", "V", "V", "Si", "Si", "Si", "V", "V", "V", "V", "V", "V", "V", "V", "V", "Si", "Si", "Si", "V", "V", "V", "V", "V", "V", "V", "V", "V", "Si", "Si", "Si", "V", "V", "V", "V", "V", "V", "V", "V", "V", "Si", "Si", "Si", "V", "V", "V", "V", "V", "V", "V", "V", "V", "Si", "Si", "Si", "Au", "Au", "Au", "Au", "Au", "Au", "Au", "Au", "Au", "Au", "Au", "Au", "Au", "Au", "Au", "Au", "Au", "Au", "Au", "Au", "Au", "Au", "Au", "Au", "Au", "Au", "Au", "Au", "Au", "Au", "Au", "Au", "Au", "Au", "Au", "Au", "Au", "Au", "Au", "Au", "Au", "Au", "Au", "Au", "Au", "Au", "Au", "Au", "Au", "Au", "Au", "Au", "Au", "Au", "Au", "Au"], "positions_angstrom": [[-2.715, 14.728, 5.5], [3.887, 3.292, 5.5], [0.586, 9.01, 5.5], [1.809, 13.157, 5.5], [1.809, 1.722, 5.5], [5.11, 7.439, 5.5], [4.211, 12.144, 5.5], [4.211, 0.709, 5.5], [0.91, 6.427, 5.5], [0.001, 11.436, 6.13], [0.001, 0.001, 6.13], [3.302, 5.719, 6.13], [-0.932, 13.856, 6.718], [5.67, 2.421, 6.718], [2.369, 8.139, 6.718], [1.672, 15.136, 6.717], [1.672, 3.701, 6.717], [-1.63, 9.419, 6.717], [-0.738, 16.75, 6.718], [-0.738, 5.315, 6.718], [2.562, 11.033, 6.718], [3.301, 13.342, 7.518], [3.301, 1.906, 7.518], [0.0, 7.624, 7.518], [0.837, 12.899, 8.037], [0.837, 1.464, 8.037], [4.138, 7.182, 8.037], [-1.686, 11.428, 8.036], [1.616, 17.146, 8.036], [1.616, 5.711, 8.036], [-2.452, 15.698, 8.037], [4.15, 4.262, 8.037], [0.849, 9.98, 8.037], [0.0, 15.247, 8.747], [0.0, 3.812, 8.747], [3.301, 9.53, 8.747], [2.456, 11.882, 9.412], [2.456, 0.447, 9.412], [-0.845, 6.164, 9.412], [-1.615, 13.339, 9.413], [4.987, 1.904, 9.413], [1.686, 7.621, 9.413], [2.46, 14.802, 9.413], [2.46, 3.367, 9.413], [-0.841, 9.084, 9.413], [-0.0, 11.435, 10.086], [0.0, 0.0, 10.086], [3.301, 5.718, 10.086], [0.823, 16.69, 10.764], [0.823, 5.26, 10.735], [4.135, 10.968, 10.765], [-1.654, 15.236, 10.765], [4.928, 3.8, 10.749], [1.652, 9.537, 10.764], [0.844, 13.813, 10.765], [0.832, 2.377, 10.757], [4.141, 8.102, 10.755], [3.31, 13.336, 11.469], [3.291, 1.91, 11.451], [-0.002, 7.648, 11.426], [2.476, 15.694, 12.127], [2.453, 4.258, 12.078], [-0.813, 9.978, 12.121], [1.697, 11.43, 12.118], [1.692, 0.008, 12.106], [4.966, 5.742, 12.07], [-0.823, 12.891, 12.116], [5.735, 1.463, 12.1], [2.468, 7.208, 12.059], [0.01, 15.253, 12.792], [-0.039, 3.802, 12.752], [3.326, 9.514, 12.791], [-2.39, 14.738, 13.505], [4.151, 3.302, 13.53], [0.909, 9.012, 13.533], [1.638, 13.41, 13.517], [1.624, 2.025, 13.47], [4.99, 7.676, 13.517], [4.123, 11.832, 13.486], [4.043, 0.437, 13.479], [0.775, 6.145, 13.333], [0.025, 11.43, 14.008], [3.325, 17.206, 13.915], [3.268, 5.748, 13.923], [-0.61, 13.823, 14.806], [5.941, 2.372, 14.84], [2.661, 8.074, 14.822], [1.686, 15.447, 14.743], [1.468, 4.117, 14.762], [-1.656, 9.612, 14.788], [-0.963, 16.49, 14.848], [-0.963, 5.203, 14.649], [2.42, 10.808, 14.774], [3.295, 13.252, 15.288], [3.239, 1.844, 15.386], [0.28, 7.377, 15.371], [7.791, 2.73, 16.97], [4.916, 1.946, 17.31], [9.118, 0.376, 17.31], [6.385, 5.04, 17.125], [3.705, 4.298, 16.248], [4.697, 7.213, 16.371], [8.636, 6.731, 17.1], [5.019, 11.807, 16.38], [3.355, 9.66, 17.017], [7.144, 9.645, 16.428], [4.312, 14.664, 16.873], [1.25, 12.553, 16.476], [3.159, 17.086, 16.35], [7.141, 15.177, 17.042], [9.609, 2.299, 19.332], [7.013, 1.001, 19.19], [4.532, -0.272, 19.258], [8.298, 4.758, 19.218], [5.669, 3.543, 19.374], [6.736, 7.204, 19.209], [4.216, 5.942, 18.978], [8.037, 10.83, 18.981], [5.478, 9.653, 18.988], [2.819, 8.362, 19.35], [6.539, 13.167, 19.09], [3.984, 12.008, 19.102], [5.145, 15.665, 19.314], [2.528, 14.384, 19.099], [7.659, 2.857, 21.392], [5.066, 1.632, 21.392], [9.074, 0.406, 21.392], [6.245, 5.307, 21.392], [3.651, 4.082, 21.392], [4.83, 7.758, 21.392], [8.838, 6.532, 21.392], [6.009, 11.433, 21.392], [3.415, 10.208, 21.392], [7.424, 8.983, 21.392], [4.594, 13.884, 21.392], [2.0, 12.658, 21.392], [3.179, 16.334, 21.392], [7.188, 15.109, 21.392], [9.664, 2.244, 23.442], [7.07, 1.019, 23.442], [4.476, -0.206, 23.442], [8.249, 4.695, 23.442], [5.655, 3.469, 23.442], [6.834, 7.145, 23.442], [4.24, 5.92, 23.442], [8.013, 10.821, 23.442], [5.419, 9.595, 23.442], [2.826, 8.37, 23.442], [6.598, 13.271, 23.442], [4.005, 12.046, 23.442], [5.184, 15.722, 23.442], [2.59, 14.496, 23.442]]}, "structure_relaxed_by_DFT": {"cell_angstrom": [[6.602, 0.0, 0.0], [-3.301, 17.153, 0.0], [0.0, 0.0, 28.942]], "elements": ["V", "V", "V", "V", "V", "V", "V", "V", "V", "Si", "Si", "Si", "V", "V", "V", "V", "V", "V", "V", "V", "V", "Si", "Si", "Si", "V", "V", "V", "V", "V", "V", "V", "V", "V", "Si", "Si", "Si", "V", "V", "V", "V", "V", "V", "V", "V", "V", "Si", "Si", "Si", "V", "V", "V", "V", "V", "V", "V", "V", "V", "Si", "Si", "Si", "V", "V", "V", "V", "V", "V", "V", "V", "V", "Si", "Si", "Si", "V", "V", "V", "V", "V", "V", "V", "V", "V", "Si", "Si", "Si", "V", "V", "V", "V", "V", "V", "V", "V", "V", "Si", "Si", "Si", "Au", "Au", "Au", "Au", "Au", "Au", "Au", "Au", "Au", "Au", "Au", "Au", "Au", "Au", "Au", "Au", "Au", "Au", "Au", "Au", "Au", "Au", "Au", "Au", "Au", "Au", "Au", "Au", "Au", "Au", "Au", "Au", "Au", "Au", "Au", "Au", "Au", "Au", "Au", "Au", "Au", "Au", "Au", "Au", "Au", "Au", "Au", "Au", "Au", "Au", "Au", "Au", "Au", "Au", "Au", "Au"], "positions_angstrom": [[-2.715, 14.728, 5.5], [3.887, 3.292, 5.5], [0.586, 9.01, 5.5], [1.809, 13.157, 5.5], [1.809, 1.722, 5.5], [5.11, 7.439, 5.5], [4.211, 12.144, 5.5], [4.211, 0.709, 5.5], [0.91, 6.427, 5.5], [0.001, 11.436, 6.13], [0.001, 0.001, 6.13], [3.302, 5.719, 6.13], [-0.932, 13.856, 6.718], [5.67, 2.421, 6.718], [2.369, 8.139, 6.718], [1.672, 15.136, 6.717], [1.672, 3.701, 6.717], [-1.63, 9.419, 6.717], [-0.738, 16.75, 6.718], [-0.738, 5.315, 6.718], [2.562, 11.033, 6.718], [3.301, 13.342, 7.518], [3.301, 1.906, 7.518], [0.0, 7.624, 7.518], [0.837, 12.899, 8.037], [0.837, 1.464, 8.037], [4.138, 7.182, 8.037], [-1.686, 11.428, 8.036], [1.616, 17.146, 8.036], [1.616, 5.711, 8.036], [-2.452, 15.698, 8.037], [4.15, 4.262, 8.037], [0.849, 9.98, 8.037], [0.0, 15.247, 8.747], [0.0, 3.812, 8.747], [3.301, 9.53, 8.747], [2.456, 11.882, 9.412], [2.456, 0.447, 9.412], [-0.845, 6.164, 9.412], [-1.615, 13.339, 9.413], [4.987, 1.904, 9.413], [1.686, 7.621, 9.413], [2.46, 14.802, 9.413], [2.46, 3.367, 9.413], [-0.841, 9.084, 9.413], [0.0, 11.435, 10.086], [0.0, 0.0, 10.086], [3.301, 5.718, 10.086], [0.836, 16.708, 10.777], [0.838, 5.276, 10.741], [4.145, 10.987, 10.767], [-1.679, 15.247, 10.774], [4.911, 3.807, 10.751], [1.628, 9.544, 10.759], [0.847, 13.794, 10.77], [0.832, 2.356, 10.772], [4.146, 8.083, 10.752], [3.313, 13.345, 11.436], [3.288, 1.917, 11.432], [0.001, 7.647, 11.396], [2.468, 15.684, 12.109], [2.44, 4.261, 12.069], [-0.827, 9.964, 12.088], [1.722, 11.427, 12.094], [1.702, 0.01, 12.097], [4.987, 5.753, 12.055], [-0.829, 12.905, 12.098], [5.74, 1.484, 12.09], [2.467, 7.231, 12.045], [-0.001, 15.245, 12.737], [-0.039, 3.821, 12.702], [3.336, 9.519, 12.746], [-2.394, 14.744, 13.528], [4.152, 3.357, 13.512], [0.92, 9.03, 13.502], [1.624, 13.39, 13.472], [1.594, 2.031, 13.48], [4.979, 7.681, 13.498], [4.136, 11.829, 13.459], [4.052, 0.429, 13.466], [0.796, 6.156, 13.327], [0.018, 11.408, 13.912], [3.317, 17.201, 13.899], [3.279, 5.772, 13.861], [-0.541, 13.754, 14.756], [5.97, 2.407, 14.77], [2.715, 8.09, 14.798], [1.631, 15.469, 14.703], [1.482, 4.217, 14.711], [-1.64, 9.63, 14.765], [-0.94, 16.484, 14.784], [-0.992, 5.209, 14.628], [2.383, 10.791, 14.736], [3.263, 13.19, 15.279], [3.268, 1.89, 15.353], [0.271, 7.433, 15.335], [7.848, 2.639, 16.826], [4.915, 1.959, 17.2], [9.16, 0.284, 17.232], [6.407, 4.931, 17.053], [3.656, 4.36, 16.294], [4.754, 7.282, 16.447], [8.63, 6.673, 16.985], [5.096, 11.833, 16.393], [3.362, 9.722, 17.016], [7.12, 9.647, 16.465], [4.357, 14.673, 16.746], [1.304, 12.457, 16.568], [3.135, 17.06, 16.349], [7.171, 15.086, 17.016], [9.593, 2.252, 19.196], [7.006, 0.969, 19.059], [4.544, -0.309, 19.15], [8.31, 4.703, 19.101], [5.665, 3.48, 19.273], [6.712, 7.139, 19.069], [4.221, 5.861, 18.859], [8.054, 10.778, 18.958], [5.478, 9.586, 18.917], [2.796, 8.269, 19.22], [6.528, 13.138, 19.031], [3.988, 11.963, 19.009], [5.116, 15.635, 19.207], [2.546, 14.341, 18.95], [7.64, 2.812, 21.216], [5.046, 1.587, 21.216], [9.054, 0.362, 21.216], [6.225, 5.262, 21.216], [3.631, 4.037, 21.216], [4.81, 7.713, 21.216], [8.818, 6.488, 21.216], [5.989, 11.388, 21.216], [3.395, 10.163, 21.216], [7.404, 8.938, 21.216], [4.574, 13.839, 21.216], [1.981, 12.614, 21.216], [3.16, 16.289, 21.216], [7.168, 15.064, 21.216], [9.644, 2.199, 23.266], [7.05, 0.974, 23.266], [4.456, -0.251, 23.266], [8.229, 4.65, 23.266], [5.635, 3.424, 23.266], [6.814, 7.1, 23.266], [4.221, 5.875, 23.266], [7.993, 10.776, 23.266], [5.4, 9.55, 23.266], [2.806, 8.325, 23.266], [6.579, 13.226, 23.266], [3.985, 12.001, 23.266], [5.164, 15.677, 23.266], [2.57, 14.451, 23.266]]}, "work_of_adhesion_is_capped": "The calculated work to part is larger than the metal's own work of cohesion, so the work of adhesion is the latter. The work to part is the interface's, and a margin of under about 0.1 J/m² doesn't settle which would break first.", "notes_on_the_results": {"warnings": ["The first layer's atoms have moved sideways against one another by 0.5 Å in rms, so that layer has turned or rearranged under the rest of the film, and the results are for that structure. In PET-MAD this placing takes 2.72 J/m² to part, against a median of 2.70 for all 16."]}, "run_times": ["search of a film's placings with PET-MAD (152 atoms): 235 s on 16 vCPUs (AMD EPYC).", "r²SCAN+rVV10 relaxation of a slab, 5 runs (56 to 152 atoms): 64 to 1,516 s each on 16 vCPUs (AMD EPYC, Intel Xeon)."]}